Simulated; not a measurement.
{"formula": "La2Au4GaSi3", "space_group": "P-4m2", "property": "optical response and colour of a metal", "method": {"name": "r²SCAN", "program": "dft", "known_error": "In our tests on 21 metals, its reflectance near 633 nm missed the measured one by 4 percentage points in the median, but by 19 to 28 in copper, TiN and AuAl₂, and in an earlier test by 38 in VN."}, "notes": ["The spectrum is that of independent particles, without local fields or spin–orbit coupling. The free electrons' damping isn't calculated, but taken as 0.1 eV. The transitions between bands are smeared by 0.1 eV, and their lifetimes, which would smooth peaks and dips, are left out.", "A reflectance is a flat surface's at normal incidence, and the colour is that of its mirror reflection in daylight. They and ε are means over polarisations. The film is free-standing and has that mean ε, and the sunlight is AM1.5G. The sphere is far smaller than the wavelength, and a value for a range is a mean over photon energy.", "r²SCAN puts the filled d bands of Au too high, so any transitions from them begin too low, in a true metal by some tenths of an eV. r²SCAN misplaces the f levels of La, so the transitions from or to them are unreliable.", "The lowest plasmon is taken as the first energy at which ε₁ rises through zero with an ε₂ under 2, or under 5 if that zero is sharp. The strongest peak of energy loss can lie far higher. Over 8 eV ε₁ often grazes zero, so the plasmon can be many eV wide, and another zero could have counted. Its energy hasn't been tested against measurement."], "structure": {"cell": {"a": 4.381, "c": 10.375}, "sites": [["La", "2g", 0, 0.5, 0.2477], ["Au", "1a", 0, 0, 0], ["Au", "1b", 0.5, 0.5, 0], ["Au", "2g", 0, 0.5, 0.6306], ["Ga", "1c", 0.5, 0.5, 0.5], ["Si", "1d", 0, 0, 0.5], ["Si", "2g", 0, 0.5, 0.8682]], "relaxed_in": "r²SCAN", "starting_structure": "a calculated one from the Alexandria database"}, "values": {"unscreened_plasma_energy_of_free_electrons_eV": 4.87, "least_unscreened_plasma_energy_over_polarisations_eV": 3.81, "polarisation_of_plasmon_and_onset": "across c", "lowest_plasmon_eV": 13.29, "interband_onset_eV": null, "reflectance_percent": {"450 nm": 51, "550 nm": 50, "633 nm": 49, "650 nm": 49}, "permittivity_at_633_nm": {"ε1": 4.2, "ε2": 18}, "interband_ε2": {"0.5 eV": 43, "0.75 eV": 26, "1 eV": 20, "1.25 eV": 14, "1.5 eV": 13, "2 eV": 18, "3 eV": 13, "5 eV": 7.5}, "colour_CIELAB": {"L*": 76, "a*": -2, "b*": -1, "C*": 2}, "sunlight_absorbed_by_an_opaque_piece_percent": 44, "daylight_through_a_10_nm_film_percent": 23, "width_of_hyperbolic_range_eV": 0.0, "absorption_of_a_small_sphere_in_water_um2_per_um3": {"400 to 700 nm": 15, "700 to 1350 nm": 7.9}, "mean_interband_ε2_from_800_to_2500_nm": 21}, "ground_state": {"method": "r²SCAN", "program": "dft", "energy_above_hull_meV_per_atom": 0, "magnetic_order": "none"}, "notes_on_the_results": {"notes": ["The free electrons' plasma energy is 4.87 eV (5.3 across c and 3.8 along c). The plasmon is given for light polarised across c, where the crystal conducts best. That polarisation's ε₁ first rises through zero at 1.44 eV, but with an ε₂ of 14 that is too damped to count as a plasmon. The lowest zero that is sharp, or has little loss, is the plasmon at 13.29 eV.", "Up to 8 eV, the mean ε₂ of the transitions between bands has a local peak of 19 at 2.3 eV. For light polarised across c, the ε₂ of the transitions between bands is already over 1 at 0.3 eV, the lowest energy that is looked at, so no onset is given. A clear window, in which it stays under 1 just above the plasmon, is looked for only where the plasmon lies under 5 eV.", "At 633 nm, depending on the polarisation, it reflects 50% across c and 46% along c, a contrast of 5 points by the unrounded values.", "Between 0.5 and 5 eV, a small sphere of it in water absorbs with its most prominent peak at 1.40 eV, where its cross-section for each volume is 11 μm² per μm³ and ε is −1.5 + 12i. By 5 eV that cross-section has risen further, to 65. The sphere's plasmon needs ε₁ near −3.5 and a small ε₂.", "From 2.41 eV to 3.63 eV, ε₁ is negative for one polarisation and positive for another, and that is the widest of several such stretches. But to count as hyperbolic it has to be larger in size than ε₂ in both, and no such range is 0.05 eV wide. Within that stretch it comes nearest at 2.52 eV, where ε is −3.1 + 20i across c and 2.2 + 15i along c."]}, "run_times": {"this_property": ["r²SCAN single point with independent-particle optics (10 atoms, 294 k-points, 147-point k-mesh for the optics, 145 bands, k·p interpolation between the k-points): 73 s on 4 vCPUs (AMD EPYC)."]}}